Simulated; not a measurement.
{"formula": "CaMg2OsH8", "space_group": "P-3m1", "property": "electric field gradients and quadrupole couplings", "method": {"name": "r²SCAN", "program": "dft", "known_error": "These runs use's own PAW data, which differ from the ground state's."}, "notes": ["The gradients are for atoms at rest. Vzz is the tensor's principal value of largest size. A coupling is the size of eQVzz/h, for the isotope's tabulated quadrupole moment Q (Stone, IAEA, INDC(NDS)-0833, 2021). A site's number counts its element's sites in the structure's order.", "Spin–orbit coupling is left out, which can move the gradients at and beside Os. In our tests it moved some heavy elements' by next to nothing, and Bi's in Bi₂Se₃ by over half.", "We haven't compared a gradient at Os with measurement, so the known error doesn't cover it.", "Our tests had no ²H.", "The remaining notes are on the crystal's structure and ground state.", "The gap in r²SCAN is typically 20 to 30% too narrow, by our tests."], "structure": {"cell": {"a": 4.605, "c": 6.298}, "sites": [["Ca", "1a", 0, 0, 0], ["Mg", "2d", "1/3", "2/3", 0.3631], ["Os", "1b", 0, 0, 0.5], ["H", "2d", "1/3", "2/3", 0.0635], ["H", "6i", 0.1683, 0.8317, 0.6632]], "relaxed_in": "r²SCAN", "starting_structure": "a calculated one, made by putting other elements into a structure from the Materials Project or the Crystallography Open Database and relaxing it with the learned potential PET-OMat"}, "values": {"sites": {"Ca": {"Vzz_1e21_V_per_m2": -3.65, "asymmetry": 0.0, "isotope": "43Ca", "quadrupole_coupling_size_MHz": 3.6, "highest_NQR_line_MHz": 0.772}, "Mg": {"Vzz_1e21_V_per_m2": -0.62, "asymmetry": 0.0, "isotope": "25Mg", "quadrupole_coupling_size_MHz": 2.98, "highest_NQR_line_MHz": 0.895}, "Os": {"Vzz_1e21_V_per_m2": 1.15, "asymmetry": 0.0, "Vzz_axis": "along c", "isotope": "189Os", "quadrupole_coupling_size_MHz": 23.9, "highest_NQR_line_MHz": 12.0}, "H1": {"Vzz_1e21_V_per_m2": 0.31, "asymmetry": 0.0, "isotope": "2H", "quadrupole_coupling_size_MHz": 0.021, "highest_NQR_line_MHz": 0.016}, "H2": {"Vzz_1e21_V_per_m2": 1.07, "asymmetry": 0.02, "isotope": "2H", "quadrupole_coupling_size_MHz": 0.074, "highest_NQR_line_MHz": 0.056}}}, "ground_state": {"method": "r²SCAN", "program": "dft", "energy_above_hull_meV_per_atom": 14, "magnetic_order": "none"}, "notes_on_the_results": {"notes": ["By Löwdin's projections in the DFT code, Os's d orbitals hold 7.61 electrons, and dxy + dx²−y² − (dxz + dyz)/2 − dz² is +0.12, with z along the axis of Vzz. These counts move charge from anions to cations, so they compare only between sites with like neighbours, and to about 0.03 electron. A positive imbalance makes Vzz more positive, but uneven p orbitals, which aren't counted, often outweigh it."]}, "run_times": {"this_property": ["r²SCAN single point with electric field gradients (12 atoms, 384 k-points): 13 s on 4 vCPUs (Intel Xeon).", "r²SCAN single point (12 atoms, 384 k-points): 12 s on 4 vCPUs (Intel Xeon).", "Together these used 1.7 vCPU-minutes."]}}